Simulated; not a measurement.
{"series": "CH₄ through sheets with a ten-atom hole (two fused rings) whose 8 rim atoms each carry one H", "what_changes": "the sheet", "about": "These values are gathered from the members' own records, and the series may have further members that aren't given here. A pair of members is compared in the methods that have both. The methods disagree on it if two put it in opposite orders, each by more than any stated margin, and it's otherwise too close to tell if one is within that margin. Signs are counted likewise. A percentage is null where the mean size is within the margin. Agreement between methods doesn't show that they're right.", "quantities": [{"quantity": "the highest saddle on the lowest way through that was found, over the free gas and the empty sheet (negative where it's no barrier to a molecule that comes from the gas), in eV", "methods_and_checks": ["Plane-wave PAW DFT in VASP 6.6.1, on a neutral, free-standing sheet. r²SCAN+rVV10 (in TaS₂ and NbS₂, rev-vdW-DF2) relaxed the minima and paths, which the learned potential PET-MAD-S 1.6 proposed, and the other functionals are single points at its structures. Energies are static, with no zero-point terms. This kind missed four of its five marks against measurements, in r²SCAN+rVV10, one of them only for want of two rates. The barriers out of bilayer silica's cage for Ar, Kr and Xe are 1% under, 11% over and 22% over those that we infer from release temperatures on Ru (Zhong et al., Adv. Funct. Mater. 29, 1806583), so their rise from Ar to Xe is 57% too steep. Ten wells on graphene are 19% deeper in all than values scaled from graphite's, and neon's twice as deep. Three wells' heights are within 4%. Of twelve measured limits on rates through perfect sheets, ten are met, and for two we have no rate. We found no measured barrier for a known vacancy, boundary or hole, so those are unchecked. The search can miss a lower path or minimum. Eight random cases were searched again, harder and from another seed: seven gave the same within 2 meV, and one a top 16% higher. In cells 1.8 times as large, three cases on graphene and h-BN had tops and wells within 7%. The other functionals are at the main one's lattice constant, so part of their spread is strain. In graphene and h-BN, RPBE gains about 0.8 eV for each Å by which the sheet's bonds lengthen in all, which can be most of a low barrier, and rev-vdW-DF2 a third of that. On the chalcogenides that turns the relaxations' noise into up to 0.01 eV, or all of helium's well. "], "members": [{"member": "graphene", "note": "At the top the sheet's bonds are 0.50 Å longer in all than when it is empty. By a fit across our cases, that alone lowers RPBE+D3(0)'s value by about 0.4 eV, as the sheet isn't at its own lattice constant, so the spread here isn't that of the fully relaxed methods.", "r²SCAN+rVV10": 0.43, "HSE06+D3(BJ)": 0.55, "rev-vdW-DF2": 0.36, "RPBE+D3(0)": 0.09}, {"member": "monolayer h-BN", "note": "At the top the sheet's bonds are 0.49 Å longer in all than when it is empty. By a fit across our cases, that alone lowers RPBE+D3(0)'s value by about 0.4 eV, as the sheet isn't at its own lattice constant, so the spread here isn't that of the fully relaxed methods.", "r²SCAN+rVV10": 0.36, "HSE06+D3(BJ)": 0.47, "rev-vdW-DF2": 0.28, "RPBE+D3(0)": 0.07}], "agreement": {"margin": 0.05, "all methods": {"on_each_member's_sign": {"agree": 2, "disagree": 0}, "on_each_pair's_order": {"agree": 0, "disagree": 0, "too_close_to_tell": 1}}, "HSE06+D3(BJ) against r²SCAN+rVV10": {"on_each_member's_sign": {"agree": 2, "disagree": 0}, "on_each_pair's_order": {"agree": 1, "disagree": 0}, "mean_difference": 0.115, "mean_absolute_difference_as_percent_of_the_mean_size": 29.1, "mean_absolute_difference_in_changes_between_members_as_percent_of_their_mean_size": 14.3}, "rev-vdW-DF2 against r²SCAN+rVV10": {"on_each_member's_sign": {"agree": 2, "disagree": 0}, "on_each_pair's_order": {"agree": 1, "disagree": 0}, "mean_difference": -0.075, "mean_absolute_difference_as_percent_of_the_mean_size": 19.0, "mean_absolute_difference_in_changes_between_members_as_percent_of_their_mean_size": 14.3}, "RPBE+D3(0) against r²SCAN+rVV10": {"on_each_member's_sign": {"agree": 2, "disagree": 0}, "on_each_pair's_order": {"agree": 0, "disagree": 0, "too_close_to_tell": 1}, "mean_difference": -0.315, "mean_absolute_difference_as_percent_of_the_mean_size": 79.7, "mean_absolute_difference_in_changes_between_members_as_percent_of_their_mean_size": 71.4}}}, {"quantity": "the lowest unbonded minimum that was found at the opening before any hump of the way through, from above, over the free gas and the empty sheet (negative where it binds), in eV", "methods_and_checks": ["Plane-wave PAW DFT in VASP 6.6.1, on a neutral, free-standing sheet. r²SCAN+rVV10 (in TaS₂ and NbS₂, rev-vdW-DF2) relaxed the minima and paths, which the learned potential PET-MAD-S 1.6 proposed, and the other functionals are single points at its structures. Energies are static, with no zero-point terms. This kind missed four of its five marks against measurements, in r²SCAN+rVV10, one of them only for want of two rates. The barriers out of bilayer silica's cage for Ar, Kr and Xe are 1% under, 11% over and 22% over those that we infer from release temperatures on Ru (Zhong et al., Adv. Funct. Mater. 29, 1806583), so their rise from Ar to Xe is 57% too steep. Ten wells on graphene are 19% deeper in all than values scaled from graphite's, and neon's twice as deep. Three wells' heights are within 4%. Of twelve measured limits on rates through perfect sheets, ten are met, and for two we have no rate. We found no measured barrier for a known vacancy, boundary or hole, so those are unchecked. The search can miss a lower path or minimum. Eight random cases were searched again, harder and from another seed: seven gave the same within 2 meV, and one a top 16% higher. In cells 1.8 times as large, three cases on graphene and h-BN had tops and wells within 7%. The other functionals are at the main one's lattice constant, so part of their spread is strain. In graphene and h-BN, RPBE gains about 0.8 eV for each Å by which the sheet's bonds lengthen in all, which can be most of a low barrier, and rev-vdW-DF2 a third of that. On the chalcogenides that turns the relaxations' noise into up to 0.01 eV, or all of helium's well. "], "members": [{"member": "graphene", "r²SCAN+rVV10": -0.155, "HSE06+D3(BJ)": -0.151, "rev-vdW-DF2": -0.132, "RPBE+D3(0)": -0.174}, {"member": "monolayer h-BN", "r²SCAN+rVV10": -0.142, "HSE06+D3(BJ)": -0.116, "rev-vdW-DF2": -0.15, "RPBE+D3(0)": -0.212}], "agreement": {"margin": 0.02, "all methods": {"on_each_member's_sign": {"agree": 2, "disagree": 0}, "on_each_pair's_order": {"agree": 0, "disagree": 1}}, "HSE06+D3(BJ) against r²SCAN+rVV10": {"on_each_member's_sign": {"agree": 2, "disagree": 0}, "on_each_pair's_order": {"agree": 0, "disagree": 0, "too_close_to_tell": 1}, "mean_difference": 0.015, "mean_absolute_difference_as_percent_of_the_mean_size": 10.1, "mean_absolute_difference_in_changes_between_members_as_percent_of_their_mean_size": null}, "rev-vdW-DF2 against r²SCAN+rVV10": {"on_each_member's_sign": {"agree": 2, "disagree": 0}, "on_each_pair's_order": {"agree": 0, "disagree": 0, "too_close_to_tell": 1}, "mean_difference": 0.0075, "mean_absolute_difference_as_percent_of_the_mean_size": 10.4, "mean_absolute_difference_in_changes_between_members_as_percent_of_their_mean_size": null}, "RPBE+D3(0) against r²SCAN+rVV10": {"on_each_member's_sign": {"agree": 2, "disagree": 0}, "on_each_pair's_order": {"agree": 0, "disagree": 0, "too_close_to_tell": 1}, "mean_difference": -0.0445, "mean_absolute_difference_as_percent_of_the_mean_size": 30.0, "mean_absolute_difference_in_changes_between_members_as_percent_of_their_mean_size": null}}}]}